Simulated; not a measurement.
{"step": "Ru(cod)(CO)3* → Ru(cyclo[CCH2CH2CHCHCH2CH2CH])(CO)3* + H*", "abbreviations": {"cod": "1,5-cyclooctadiene, C8H12"}, "face": "Ru(0001)", "about": "Part of a network of reactions for the thermal atomic layer deposition of Ru on itself. The slab was cut from the crystal at rev-vdW-DF2's lattice (a = 2.711, c = 4.276 Å), and is 6.4 Å thick, with its lowest 50% of atoms held. In rev-vdW-DF2's tests of this slab with Cl, CO and an adatom, a finer k-mesh than the energies' moved an energy of adsorption by up to 0.01 eV (0.5%), a wider cell (where the site was the same) by 0.01 eV (0.6%), and more held layers by 0.07 eV (3.3%), where the percentages are of those energies' mean size.", "method": "Plane-wave PAW DFT in our DFT code. rev-vdW-DF2 made the structures and vibrations, from starts that learned potentials proposed, and r²SCAN+rVV10, optB88-vdW and RPBE are single points on those structures. optB88-vdW is close kin to rev-vdW-DF2, so their agreement shows little, and RPBE has no dispersion, so it binds large fragments too weakly. A star marks what is adsorbed. Each fragment is alone in its cell on a clean face, where a film that grows is crowded and rough. Energies are electronic, with no zero-point energy unless they say so. The slab is Ru100, with its lowest 50 atoms held, in a cell of 1.59 nm² by 25 Å, with a dipole correction. Its k-mesh is 2×2 shifted for structures and 3×3 shifted for energies, which are extrapolated from a Gaussian smearing of 0.2 eV. Each energy had a search for lower electronic states. rev-vdW-DF2's also tested for a magnet, and the other methods have spin only where it found one. Wavenumbers are with the slab held still, so by the reduced mass the stretch of a bond to one of its atoms is too low, by up to about half where that atom is much the lighter. Reactants and products are each at their lowest found, and apart, from runs that aren't among those timed here. For a metal complex that any cycle doses, a whole silane, H2, O2, O3 and N2O, that is only among the forms in which it lands from the gas. Free molecules and solids were relaxed in rev-vdW-DF2 too, in cells and meshes of their own, and each method has one cutoff for them and the slab. Atoms count as bonded within 1.22 times the sum of their covalent radii plus 0.1 Å, and hollows of different stacking aren't told apart.", "search": "The learned potential PET-MAD began 18 scans and 40 guesses with the bonds half made, and refined the lowest, which it also tried at 24 other places. Another learned potential climbed from 32 copies of the lowest tops. DFT tried 2 of the lowest paths, and a lower one may exist. Moves between sites and conformers are taken to be faster than the step. One calculator jumped between all these structures, which is the likely cause of any warning on its trajectory's energy.", "known_errors": ["Against 15 barriers of small molecules on Ru, Rh, Ir and NiAl, derived from measurements (three are those of functionals that match molecular beams, one of them RPBE), the mean absolute error was 0.41 eV (46% of the mean size) in rev-vdW-DF2, 0.50 (55%) in r²SCAN+rVV10, 0.35 (39%) in optB88-vdW and 0.16 (18%) in RPBE. On average rev-vdW-DF2 put the 7 from the gas 0.56 eV (77%) too low, the 5 splittings on the surface 0.29 eV (31%) too low and the 3 recombinations 0.28 eV (22%) too high. In rev-vdW-DF2, 29 differences between them of over 0.2 eV (0.87 on average) were 58% off, and 86% had the right sign. So rev-vdW-DF2 missed our pass mark (0.2 eV and 25%, with differences under 50% off and 85% right in sign). RPBE met it. Trends between faces are barely tested. No measured case had a halogen, a precursor or a large ligand, or was on Mo or a silicide.", "In all 26 whole reactions that were checked against tabulated enthalpies (of metal halides, carbonyls and RuO₄), all four methods put the way from the gaseous precursor to the film too far uphill, by a mean 1.6 to 1.9 eV a molecule (47% to 57% of the mean size). Their spread doesn't show this error, and how it's shared among the steps is unknown.", "A random 162 steps were searched again on PET-MAD alone, about three times as hard and from another seed. In rev-vdW-DF2 its top was over 0.1 eV lower (about 14% of a typical barrier) in 24, and that much higher in 11. Only 10 of the lower ones were converged saddles that lead to the products, and those were at most 0.5 eV lower.", "As a test of the program alone, VASP made r²SCAN+rVV10 single points on the same structures for 1099 steps of smaller fragments without spin. Its barriers differed from our DFT code's by a mean 0.004 eV (0.6% of their mean size), and by at most 0.03."], "outcome": "The top is a saddle that was converged on DFT's forces, with a negative curvature along its mode. DFT relaxations from its two sides gave the structures before and after it. Those could stop at 0.05 eV/Å, so either may be a shelf and no true minimum.", "top_above_the_reactants_eV": {"rev-vdW-DF2": 0.36, "r²SCAN+rVV10": 0.35, "optB88-vdW": 0.51, "RPBE": 0.68, "range": "0.33 eV, 69% of their mean size (0.16 eV without RPBE)"}, "top_above_the_free_molecule_eV": {"rev-vdW-DF2": -3.75, "r²SCAN+rVV10": -4.44, "optB88-vdW": -3.43, "RPBE": -0.66, "range": "3.78 eV, 123% of their mean size (1.01 eV without RPBE)", "signs": "agree"}, "reaction_energy_eV": {"rev-vdW-DF2": -0.36, "r²SCAN+rVV10": -0.44, "optB88-vdW": -0.15, "RPBE": 0.13, "range": "0.57 eV, 211% of their mean size (0.29 eV without RPBE)", "signs": "differ, but only by RPBE's"}, "rates": {"about": "By transition-state theory, at kT/h over the highest in free energy of the top and the two sides, with no tunnelling, diffusion or count of equivalent paths. Where two fragments meet, a constant is per site, and is to be multiplied by both coverages. The adsorbate's atoms vibrate harmonically on a rigid slab, with imaginary modes and those under 50 cm⁻¹ raised to that, which understates the entropy of what is loosely bound.", "°C": [200, 300, 400], "forward": {"rev-vdW-DF2_zero_point_change_to_the_top_eV": -0.2, "rev-vdW-DF2_prefactor_over_the_top_at_300_°C_per_s": "2.9e+12", "log10_rate_constant_per_s": {"rev-vdW-DF2": [10.6, 11.0, 11.3], "r²SCAN+rVV10": [10.8, 11.1, 11.4], "optB88-vdW": [9.1, 9.7, 10.2], "RPBE": [7.2, 8.2, 8.9], "range": [3.6, 2.9, 2.5], "range_without_RPBE": [1.7, 1.4, 1.2]}}, "backward": {"rev-vdW-DF2_zero_point_change_to_the_top_eV": 0.1, "rev-vdW-DF2_prefactor_over_the_top_at_300_°C_per_s": "4.7e+11", "log10_rate_constant_per_s": {"rev-vdW-DF2": [3.0, 4.5, 5.6], "r²SCAN+rVV10": [2.2, 3.9, 5.1], "optB88-vdW": [3.6, 5.0, 6.0], "RPBE": [4.8, 6.0, 6.8], "range": [2.6, 2.1, 1.7], "range_without_RPBE": [1.4, 1.1, 0.9]}}, "from_the_gas": {"about": "Of an ideal gas that is trapped at every collision, and then either leaves or takes this step, on 15 sites a nm².", "collisions_per_site_and_s_at_10_Pa": [4700.0, 4300.0, 4000.0], "log10_chance_per_collision": {"rev-vdW-DF2": [0.0, 0.0, 0.0], "r²SCAN+rVV10": [0.0, 0.0, 0.0], "optB88-vdW": [0.0, 0.0, 0.0], "RPBE": [0.0, -0.7, -1.6], "range": [0.0, 0.7, 1.6], "range_without_RPBE": [0.0, 0.0, 0.0]}}}, "in_rev-vdW-DF2": {"apart": {"Ru(cod)(CO)3*": "Ru to 2 Ru; C to 3 Ru (×2); C to 2 Ru; O to 1 Ru", "Ru(cyclo[CCH2CH2CHCHCH2CH2CH])(CO)3*": "Ru to 3 Ru; C to 1 Ru (×2); C to 2 Ru (×3); H to 1 Ru (×3); C to 3 Ru", "H*": "H to 3 Ru"}, "along_the_path": {"before": {"eV_against_the_top_on_the_structures_mesh": -0.35, "parting_C12–H13_Å": 1.12, "bonded": "Ru to 2 Ru; C to 3 Ru (×2); C to 2 Ru; O to 1 Ru"}, "top": {"eV_against_the_top_on_the_structures_mesh": 0.0, "parting_C12–H13_Å": 1.52, "bonded": "Ru to 3 Ru; C to 1 Ru; H to 2 Ru; C to 3 Ru (×2); C to 2 Ru; O to 1 Ru"}, "after": {"eV_against_the_top_on_the_structures_mesh": -0.69, "parting_C12–H13_Å": 2.86, "bonded": "Ru to 3 Ru; C to 1 Ru; H to 3 Ru; C to 3 Ru (×2); C to 2 Ru; O to 1 Ru"}}, "at_the_top": {"bonds_to_the_slab_Å": {"Ru1–Ru(s)": [2.74, 2.89, 3.02], "C12–Ru(s)": [2.21], "H13–Ru(s)": [1.79, 1.9], "C22–Ru(s)": [2.04, 2.1, 2.11], "C24–Ru(s)": [2.04, 2.32], "O25–Ru(s)": [2.19], "C26–Ru(s)": [2.02, 2.1, 2.15]}, "own_bonds_Å": {"Ru1–C2": 2.2, "Ru1–C4": 2.2, "C2–C4": 1.41, "C4–C6": 1.53, "C6–C9": 1.55, "Ru1–C12": 2.15, "C9–C12": 1.52, "Ru1–C14": 2.16, "C12–C14": 1.42, "C14–C16": 1.52, "C2–C19": 1.51, "C16–C19": 1.54, "Ru1–O23": 2.21, "C22–O23": 1.25, "Ru1–C24": 1.99, "C24–O25": 1.24, "Ru1–O27": 2.34, "C26–O27": 1.24}, "bader_charge_e": -1.25, "bader_charges_e": {"Ru1": 0.81, "C2": -0.1, "C4": -0.08, "C6": 0.05, "C9": 0.05, "C12": -0.25, "C14": -0.11, "C16": 0.05, "C19": 0.06, "C22": 0.41, "O23": -1.07, "C24": 0.52, "O25": -1.09, "C26": 0.45, "O27": -1.08}, "work_function_eV": {"clean": 5.29, "with_it": 4.6}, "d_band_centre_of_the_bonded_atoms_when_clean_eV": -1.46, "largest_move_of_a_slab_atom_Å": 0.19, "wavenumbers_cm-1": "525i 57 71 97 117 132 154 164 185 190 216 221 236 262 266 288 298 313 329 337 359 360 374 381 392 403 424 431 441 469 482 543 552 600 678 681 779 795 807 846 860 867 891 974 978 986 996 1050 1074 1142 1167 1179 1205 1221 1250 1258 1267 1282 1304 1325 1360 1380 1389 1416 1423 1433 1458 1467 1474 1480 2789 2909 2909 2936 2957 2962 2979 2995 3001 3041 3056", "structure_Å": "Ru1 0.00 0.00 2.50; C2 0.21 -0.06 4.69; H3 0.95 0.72 4.94; C4 -1.09 0.38 4.37; H5 -1.25 1.46 4.38; C6 -2.37 -0.45 4.51; H7 -3.20 0.24 4.74; H8 -2.27 -1.12 5.37; C9 -2.74 -1.25 3.24; H10 -3.20 -2.22 3.50; H11 -3.50 -0.70 2.66; C12 -1.53 -1.51 2.35; H13 -2.00 -2.46 1.27; C14 -0.35 -2.10 2.88; H15 0.31 -2.64 2.17; C16 -0.17 -2.53 4.33; H17 -1.15 -2.76 4.77; H18 0.40 -3.47 4.34; C19 0.57 -1.45 5.13; H20 0.38 -1.57 6.22; H21 1.65 -1.58 4.99; C22 1.10 2.17 1.44; O23 0.97 1.98 2.67; C24 -1.52 1.04 1.74; O25 -2.59 1.50 2.15; C26 2.52 -0.39 1.42; O27 2.28 -0.48 2.63; Ru(s) -1.59 -1.10 0.18; Ru(s) 1.08 -1.08 0.05; Ru(s) -0.30 1.31 0.12; Ru(s) -3.03 -3.44 0.01; Ru(s) 2.49 1.32 0.12; Ru(s) 1.10 3.70 0.09; Ru(s) -3.03 1.33 0.01; Ru(s) 3.86 -1.07 0.07"}}, "notes": ["Whatever has over nine atoms other than H is in a wider cell than the rest. Each energy is taken against its own cell's clean slab."], "doubts": ["Some of these results are doubtful; see the notes after them."], "notes_on_the_results": {"doubts": ["Ru(cod)(CO)3* has a ligand that touches its Ru only by another atom than the usual C, which is 2.65 Å away.", "Ru(cod)(CO)3* has a ligand that touches its Ru only by another atom than the usual C, which is 2.76 Å away.", "Ru(cyclo[CCH2CH2CHCHCH2CH2CH])(CO)3* has a ligand that touches its Ru only by another atom than the usual C, which is 2.72 Å away.", "Ru(cyclo[CCH2CH2CHCHCH2CH2CH])(CO)3* has a ring that lies on the slab, and holds its Ru by only one carbon, so it's well on the way to splitting."]}, "run_times": ["a search for a fragment's poses with the learned potential PET-MAD (127 atoms): 1,693 s on 16 vCPUs (Intel Xeon).", "a search for a step's saddles with the learned potential PET-MAD (127 atoms): 1,979 s on 16 vCPUs (AMD EPYC).", "rev-vdW-DF2 search for a saddle and its ends in our DFT code, with the learned potential PET-MAD choosing the steps, 2 runs (127 atoms): 1,014 to 3,599 s each on 16 vCPUs (AMD EPYC, Intel Xeon).", "rev-vdW-DF2 relaxation of a slab in our DFT code (100 atoms): 82 s on 16 vCPUs (AMD EPYC).", "rev-vdW-DF2 single point on a slab in our DFT code, with a search for lower electronic states, 2 runs (100 atoms): 47 to 779 s each on 16 vCPUs (AMD EPYC).", "r²SCAN+rVV10 single point on a slab in our DFT code, with a search for lower electronic states, 2 runs (100 to 127 atoms): 266 to 661 s each on 16 vCPUs (AMD EPYC, Intel Xeon).", "optB88-vdW single point on a slab in our DFT code, with a search for lower electronic states, 2 runs (100 to 127 atoms): 78 to 135 s each on 16 vCPUs (AMD EPYC).", "RPBE single point on a slab in our DFT code, with a search for lower electronic states, 2 runs (100 to 127 atoms): 54 to 93 s each on 16 vCPUs (AMD EPYC).", "searches for saddles and their ends with a learned potential, and not DFT (127 atoms): 19 s on one shared H100.", "a run of our DFT code that needed more memory (127 atoms): 929 s on 16 vCPUs (AMD EPYC).", "rev-vdW-DF2 single point on a slab in our DFT code, with a search for lower electronic states (127 atoms): 434 s on 32 vCPUs (AMD EPYC).", "rev-vdW-DF2 force constants of an adsorbate by finite differences in our DFT code, 5 runs (127 atoms): 950 to 2,985 s each on 16 vCPUs (AMD EPYC, Intel Xeon)."]}